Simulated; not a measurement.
{"formula": "C4H9B5La2O15", "space_group": "Cc", "property": "Bader charges", "method": {"name": "r²SCAN+rVV10, with Bader's analysis of the density", "program": "our DFT code", "known_error": "In our tests on over 100 crystals, our DFT code's and VASP's mean charges of an element differed by 0.01 e in the median, and by about 0.3 e at most, in perchlorates, where our DFT code's match a calculation with all the electrons."}, "notes": ["Sites are numbered by element in the order of the structure's list, and are given only where an element's atoms differ by 0.05 e or more.", "A Bader charge is not an oxidation state: in a salt it's usually smaller, and in an alloy it also counts how the atoms share the space.", "Our own script averages the atoms' charges, and gives any maximum of the density on a bond between two like atoms of a non-metal or metalloid to those atoms.", "The remaining notes are on the crystal's structure and ground state.", "The gap in r²SCAN+rVV10 is typically 20 to 30% too narrow, by our tests."], "values": {"mean_charges_e": {"La": 2.31, "H": 0.25, "B": 2.43, "C": 0.82, "O": -1.49}, "charges_of_unlike_sites_e": {"H1": 0.07, "H2": 0.05, "H3": 0.07, "H4": 0.61, "H5": 0.63, "H6": 0.65, "H7": 0.08, "H8": 0.03, "H9": 0.07, "C1": -0.04, "C2": 1.67, "C3": 1.68, "C4": -0.05, "O1": -1.61, "O2": -1.62, "O3": -1.54, "O4": -1.62, "O5": -1.61, "O6": -1.3, "O7": -1.28, "O8": -1.31, "O9": -1.63, "O10": -1.24, "O11": -1.31, "O12": -1.6, "O13": -1.45, "O14": -1.61, "O15": -1.59}, "mean_basin_volumes_Å3": {"La": 18.2, "H": 5.1, "B": 1.3, "C": 7.9, "O": 14.7}}, "structure": {"cell": {"a": 10.651, "b": 19.96, "c": 6.47, "beta": 90.55}, "sites": [["La", "4a", 0.0085, 0.0686, -0.001], ["La", "4a", 0.2356, 0.2667, 0.3295], ["H", "4a", 0.0846, 0.4212, 0.0905], ["H", "4a", 0.1464, 0.5009, 0.0187], ["H", "4a", 0.202, 0.4272, 0.8986], ["H", "4a", 0.2769, 0.051, 0.4747], ["H", "4a", 0.3112, 0.0629, 0.7004], ["H", "4a", 0.39, 0.1493, 0.5185], ["H", "4a", 0.4632, 0.1692, 1.0644], ["H", "4a", 0.4708, 0.0901, 0.9317], ["H", "4a", 0.4613, 0.0932, 0.2047], ["B", "4a", -0.002, 0.2584, 0.0343], ["B", "4a", 0.0042, 0.1938, 0.6928], ["B", "4a", 0.0282, 0.0966, 0.455], ["B", "4a", 0.1767, 0.2725, 0.7978], ["B", "4a", 0.4097, 0.2999, 0.8442], ["C", "4a", 0.1684, 0.4482, 0.0444], ["C", "4a", 0.2726, 0.4419, 0.2002], ["C", "4a", 0.2904, 0.1145, 0.0512], ["C", "4a", 0.4311, 0.1175, 0.0611], ["O", "4a", 0.0016, 0.2458, 0.2533], ["O", "4a", 0.0447, 0.1241, 0.6496], ["O", "4a", 0.0803, 0.0392, 0.3904], ["O", "4a", 0.1113, 0.238, 0.6485], ["O", "4a", 0.1267, 0.2849, 0.9865], ["O", "4a", 0.2223, 0.1557, 0.1487], ["O", "4a", 0.2403, 0.0684, 0.9449], ["O", "4a", 0.2707, 0.3957, 0.3352], ["O", "4a", 0.2896, 0.295, 0.7328], ["O", "4a", 0.3449, 0.068, 0.561], ["O", "4a", 0.3634, 0.483, 0.1957], ["O", "4a", 0.3968, 0.2875, 0.0647], ["O", "4a", 0.4004, 0.1954, 0.4655], ["O", "4a", 0.4525, 0.3697, 0.8143], ["O", "4a", 0.4726, 0.3033, 0.4115]], "relaxed_in": "r²SCAN+rVV10", "starting_structure": "a measured one from the Crystallography Open Database"}, "ground_state": {"method": "r²SCAN+rVV10", "program": "our DFT code", "energy_above_hull_meV_per_atom": 41, "magnetic_order": "none"}, "run_times": {"this_property": ["Our DFT code, r²SCAN+rVV10 single point with Bader charges (70 atoms, 60 k-points): 93 s on 16 vCPUs (AMD EPYC)."]}}